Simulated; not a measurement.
{"formula": "Pd8Te", "space_group": "I4/mmm", "property": "relaxed structure and formation energy", "method": {"name": "r²SCAN", "program": "dft", "known_error": "On alloys and other crystals with few anions or none in our tests, it missed measured formation enthalpies by 0.05 eV per atom and volumes by 1.5% on average. Its competing phases and elements may have used one too. Put on one zero, their energies agreed within 0.13 meV per atom in nine of ten, but about one magnetic run in fifty ended in another state."}, "notes": ["A learned potential took the relaxation's first steps, and DFT finished it. No distortion of lower symmetry was looked for, except any that an order of spins or orbitals brings, so the crystal may be unstable against one.", "The values with spin–orbit coupling rest on a further run, with no atom moved. All the others leave it out.", "The hull is built from a list of measured and predicted phases of these elements, in the same method. Most of those were relaxed by a learned potential and then loosely by DFT, which in a few left the potential's cell as it was.", "In our tests the cohesive energies of 22 transition metals missed by 0.4 eV per atom on average, and a compound carries its elements' errors in proportion.", "The states at the Fermi level are averaged over about 0.1 eV.", "A label such as Pd1 counts that element's sites, in the structure's order.", "The formation energy is relative to fcc Pd (ferromagnetic in r²SCAN, unlike the real metal; the moments lower it by about 10 meV per atom) and trigonal Te.", "Our list of phases has no other structure of this formula, so none was compared."], "values": {"formation_energy_eV_per_atom": -0.127, "energy_above_hull_meV_per_atom": 12, "cohesive_energy_eV_per_atom": 4.02, "band_gap_eV": 0.0, "states_at_fermi_level_per_eV_per_atom": 0.99, "unenhanced_sommerfeld_coefficient_mJ_per_K2_per_mol_of_atoms": 2.34, "density_g_per_cm3": 11.6, "volume_Å3_per_atom": 15.57, "magnetic_order": "none", "formation_energy_with_spin_orbit_eV_per_atom": -0.122, "band_gap_with_spin_orbit_eV": 0.0, "states_at_fermi_level_with_spin_orbit_per_eV_per_atom": 0.98, "dimensions_of_bonding": 3, "is_polar": false, "nearest_neighbours_Å": {"Pd–Pd": 2.76, "Pd–Te": 2.78}, "neighbours": {"Pd1": "10 Pd at 2.76 to 2.82 Å and 2 Te at 2.83 Å", "Pd2": "11 Pd (3 at 2.76, 4 at 2.81 and 4 at 2.82 Å) and 1 Te at 2.78 Å", "Te": "12 Pd (4 at 2.78 and 8 at 2.83 Å) [TePd₁₂ cuboctahedron]"}, "lowest_mixture_of_other_formulas": [{"formula": "Pd5Te", "space_group": "C2/m", "share_of_atoms": 0.667, "formation_energy_eV_per_atom": -0.208, "structure_is_by_analogy": true}, {"formula": "Pd", "share_of_atoms": 0.333}], "energy_above_that_mixture_meV_per_atom": 12}, "structure": {"cell": {"a": 8.32, "c": 4.049}, "sites": [["Pd", "8h", 0.3314, 0.3314, 0], ["Pd", "8i", 0.3343, 0, 0], ["Te", "2a", 0, 0, 0]], "relaxed_in": "r²SCAN", "before_relaxation": {"source": "a calculated one from the Alexandria database", "space_group": "I4/mmm", "cell": {"a": 8.424, "c": 4.063}, "sites": [["Pd", "8h", 0.3317, 0.3317, 0], ["Pd", "8i", 0.3346, 0, 0], ["Te", "2a", 0, 0, 0]]}}, "notes_on_the_results": {"notes": ["The relaxed crystal is itself among the listed phases, one from Alexandria.", "No lower state came from starting with parallel or opposed spins."]}, "run_times": {"relaxation_and_ground_state": ["The learned potential PET-MAD, first guess at the structure, which DFT may not use (9 atoms): 10 s on 4 vCPUs (Intel Xeon).", "r²SCAN single point, 11 runs: from 5 s (9 atoms, 320 k-points, light settings) to 53 s (18 atoms, 160 k-points, spin-polarised, light settings) on 4 vCPUs, summing to 4.4 min.", "r²SCAN single point (18 atoms, 160 k-points, spin-polarised, light settings): 10 s on 16 vCPUs (Intel Xeon).", "r²SCAN relaxation (9 atoms, 320 k-points, 5 steps): 10 s on 4 vCPUs (AMD EPYC 9R45).", "r²SCAN single point with band energies (9 atoms, 320 k-points, bands at 150 k-points): 26 s on 4 vCPUs (Intel Xeon 6975P-C).", "r²SCAN single point with density of states (9 atoms, 192 k-points, 1,536-point k-mesh for the density of states): 14 s on 4 vCPUs (AMD EPYC 9R45).", "r²SCAN+SOC single point with density of states (9 atoms, 192 k-points, 1,536-point k-mesh for the density of states): 2.1 min on 4 vCPUs (Intel Xeon Platinum 8488C).", "Together these used 33 vCPU-minutes."]}}